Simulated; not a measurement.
{"formula": "CsY(BH4)4", "space_group": "I4_1/a", "property": "effective masses", "method": {"name": "r²SCAN without spin–orbit coupling or phonons, as the bare bands' conductivity masses, averaged over each edge's carriers at 300 K", "program": "The DFT code and BoltzTraP2 26.3.1", "known_error": "We have no test on bands as narrow as its holes', whose masses depend strongly on the functional, and whose real carriers often hop as small polarons, while in our tests the electrons' masses of 12 semiconductors were 8% off HSE06's."}, "notes": ["A carrier's mass is the harmonic mean over directions.", "The distance to the next band is the least at one k-point, among the states within 0.1 eV of the edge.", "Coordinates of k are in the reciprocal axes of the conventional cell.", "The remaining notes are on the crystal's structure and ground state.", "A crystal with this formula and space group has been made, but this one began from another, predicted structure, and needn't have the same arrangement of atoms.", "The gap in r²SCAN is typically 20 to 30% too narrow, by our tests."], "values": {"electron_mass_mₑ": 2.1, "electron_masses_by_direction_mₑ": {"in the ab plane": 2.9, "along c": 1.3}, "electron_density_of_states_mass_mₑ": 4.6, "effective_density_of_conduction_states_at_300_K_per_cm3": 2.5e+20, "conduction_bottom_at": "near k = (0.04, 0.17, 1)", "distance_to_the_next_conduction_band_eV": 0.0, "hole_mass_mₑ": 11, "hole_masses_by_direction_mₑ": {"in the ab plane": 9.7, "along c": 13}, "hole_density_of_states_mass_mₑ": 13, "effective_density_of_valence_states_at_300_K_per_cm3": 1.2e+21, "valence_top_at": "near k = (0.08, 0.22, 0)", "distance_to_the_next_valence_band_eV": 0.0}, "structure": {"origin_choice": 2, "cell": {"a": 7.576, "c": 18.636}, "sites": [["Cs", "4a", 0, 0.25, 0.125], ["Y", "4b", 0, 0.25, 0.625], ["B", "16f", 0.1125, 0.0022, 0.3039], ["H", "16f", 0.0434, 0.0288, 0.7098], ["H", "16f", 0.115, 0.0539, 0.543], ["H", "16f", 0.1204, 0.0319, 0.369], ["H", "16f", 0.1272, 0.42, 0.9804]], "relaxed_in": "r²SCAN", "starting_structure": "a calculated one from the Alexandria database"}, "ground_state": {"method": "r²SCAN", "program": "dft", "energy_above_hull_meV_per_atom": 0, "magnetic_order": "none"}, "notes_on_the_results": {"notes": ["The conduction band comes within 0.02 eV of its bottom at the zone-boundary point k = (0, 0, 1) too."]}, "run_times": {"this_property": ["r²SCAN single point with band energies, 6 runs (44 atoms, 3×3×3 k-mesh): from 9 s (bands at 3 k-points) to 35 s (bands at 320 k-points) on 16 vCPUs (Intel Xeon), summing to 2.0 min.", "r²SCAN single point with band energies (44 atoms, 3×3×3 k-mesh, bands at 2 k-points): 22 s on 4 vCPUs (Intel Xeon).", "BoltzTraP2, band interpolation and Boltzmann transport (44 atoms, 16 bands, 412 irreducible k-points): 20 s on 4 vCPUs (AMD EPYC).", "Together these used 35 vCPU-minutes."]}}